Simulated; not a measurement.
{"title": "The residual resistivity of PdSi (MnP type) with Pd on sites of Si, 6.2 for each 100 of all its sites, which is 12% of its Si sites", "composition, at.%": {"Si": 43.8, "Pd": 56.2}, "the perfect crystal": "PdSi (MnP type), Pnma (62)", "series": ["The residual resistivity of PdSi (MnP type) with Pd on sites of Si", "The residual resistivity of PdSi (MnP type) with defects, about 6 for each 100 of all the crystal's sites", "The residual resistivity of silicides with the other element on sites of Si, about 6 for each 100 of all the crystal's sites"], "method": "The Kubo–Greenwood formula, summed by our own script on the levels and velocities of plane-wave PAW DFT in VASP 6.6.1, in r²SCAN, PBEsol and LDA, all on structures that PBEsol relaxed at 400 eV on 2×2×2 k-points. Each method has one self-consistent run on each cell, on 8 other inequivalent k-points, at 400 eV, with a Gaussian smearing of 0.1 eV and the PBE PAW datasets Si and Pd. These cells have no spin, since PBEsol, begun with parallel moments, had kept none over 0.15 μB by the end of its relaxation, though its iterations can lose weak ones. A periodic cell conducts perfectly by itself, so each one's conductivity, as a mean over directions, was summed with an added scattering rate η of 0.1 to 0.5 eV (a Lorentzian's half width), and fitted to 1/(ρ + aη) + cη. The result is the cells' mean ρ, and the extrapolation is our own. The atoms are at rest, so it leaves out phonons, as well as grain boundaries, surfaces, spin–orbit coupling and localisation beyond the cell.", "structures found by": "Three supercells of different shapes each had 96 Si and 96 Pd sites. In each, 12 random Si atoms were replaced by Pd. Each cell was shaken and relaxed on the learned potential PET-MAD, and PBEsol then relaxed its atoms and its cell. The disorder is frozen in, and wasn't annealed. We didn't calculate whether the crystal would hold so much, or would hold it in this form, so a real film may instead have other defects, clusters or a second phase.", "our tests": "We compared about 680 of our results with about 3 defects for each 100 sites, in PBEsol, with the dilute limit by another method and program, which they needn't match exactly. In hosts with ample carriers, about 530 defects with no spin gave a median of 0.99 times that limit, with four fifths between 0.78 and 1.22 times, and all between 0.3 and 2.5. Another 70 weak scatterers, whose limit is under 5 µΩ·cm, gave 0.8 to 2.3 times, and 34 that were run with spin 0.2 to 1.9. In semimetals and other hosts with few carriers, 46 gave 0.1 to 3.3 times. That leaves out the cases that we call unresolved and ten whose guests lay in another place, and no larger amount was compared. The functionals share these errors, so their spread is no bound on them.", "lab check": "This method narrowly passed its lab check on crystals. r²SCAN (or PBEsol, for three with moments) was off by a factor of 1.32 on average, where our limit for passing is 1.35, against the measured residual resistivities of 21 crystals with 2 to 26% of vacancies or solutes. It gave 0.6 to 1.3 times the measured value, but 3.5 times for one nitride whose perfect crystal is unstable. It put in the right order all ten pairs that differ only in amount, and whose measured values differ by over 20%. None had interstitials or exchanged atoms, and none was of NiAl, TiN, Ru, Mo, Rh or Ir.", "doubts": ["Some of these results are doubtful; see the notes after them."], "results": {"r²SCAN": {"the residual resistivity, in µΩ·cm": 97.9, "the same from each cell alone, µΩ·cm": [99.1, 92.7, 102], "the same from η of 0.2 to 0.6 eV, µΩ·cm": 102, "the same for the perfect crystal, which should give zero, µΩ·cm": 1.4, "states at the Fermi level, per eV and atom": 0.26, "the perfect crystal's states there": 0.26}, "PBEsol": {"the residual resistivity, in µΩ·cm": 95.7, "the same from each cell alone, µΩ·cm": [96.5, 90.8, 99.9], "the same from η of 0.2 to 0.6 eV, µΩ·cm": 99.6, "the same for the perfect crystal, which should give zero, µΩ·cm": 1.7, "states at the Fermi level, per eV and atom": 0.28, "the perfect crystal's states there": 0.27}, "LDA": {"the residual resistivity, in µΩ·cm": 95.5, "the same from each cell alone, µΩ·cm": [96.0, 90.9, 99.5], "the same from η of 0.2 to 0.6 eV, µΩ·cm": 99.3, "the same for the perfect crystal, which should give zero, µΩ·cm": 1.7, "states at the Fermi level, per eV and atom": 0.29, "the perfect crystal's states there": 0.27}}, "the methods' range, as % of their mean": 2, "the resistivity over the number of defects for each 100 of all the sites, µΩ·cm": {"r²SCAN": 16, "PBEsol": 15, "LDA": 15}, "each element's rough share of the states at the Fermi level within the atoms' spheres, in r²SCAN, %": {"Si": 19, "Pd": 81}, "the relaxed cells, in PBEsol": {"density, g/cm³": 8.26, "the perfect crystal's density, g/cm³": 7.69, "swelling over the perfect crystal with as many sites, % by volume (unsure by 0.5 points or more)": -0.2, "the largest principal strain of any cell against the perfect crystal, at equal volumes, % (unsure by up to 2 points)": 7.7, "rms move of the atoms from their sites, Å": 0.22, "shortest and typical distance from an atom of the first element to the nearest of the second, Å": {"Si–Si": [2.54, 2.68], "Si–Pd": [2.27, 2.4], "Pd–Pd": [2.53, 2.74]}}, "the first cell": {"vectors, Å": [[5.691, -0.02, -12.872], [11.439, 6.315, 6.473], [5.717, -12.619, -0.012]], "atoms, Å": [["Si", 6.77, 0.82, -9.24], ["Si", 16.02, -9.98, -10.09], ["Si", 9.58, 0.86, -6.89], ["Si", 7.47, -10.32, 0.31], ["Si", 12.28, -8.69, -9.29], ["Si", 15.27, -8.4, -6.87], ["Si", 7.63, -7.07, 0.38], ["Si", 10.43, -3.94, -3.62], ["Si", 9.57, -5.4, -0.41], ["Si", 7.48, -4.06, -6.07], ["Si", 12.42, -5.38, -9.38], ["Si", 10.39, -3.98, 2.87], ["Si", 7.66, -3.54, 0.27], ["Si", 6.8, -2.5, -2.84], ["Si", 10.45, -0.85, -3.61], ["Si", 7.58, -0.85, -6.03], ["Si", 12.32, -2.45, -9.26], ["Si", 10.38, -0.83, 2.98], ["Si", 15.33, -2.42, -6.87], ["Si", 6.7, 0.66, -2.93], ["Si", 10.33, 2.34, -3.65], ["Si", 9.69, 0.4, -0.33], ["Si", 13.24, -10.17, -6.1], ["Si", 12.43, 0.88, -9.29], ["Si", 10.45, 2.35, 2.83], ["Si", 15.18, 1.21, -6.73], ["Si", 7.59, 2.08, 0.36], ["Si", 12.46, -8.71, -2.75], ["Si", 16.09, -7.07, -3.54], ["Si", 9.55, 3.83, -0.41], ["Si", 13.25, -7.02, -6.14], ["Si", 12.43, -8.58, 3.43], ["Si", 16.1, -7.07, 2.86], ["Si", 13.21, -6.98, 0.43], ["Si", 12.47, -5.5, -2.75], ["Si", 16.1, -3.96, -3.66], ["Si", 15.21, -5.37, -0.31], ["Si", 13.5, -4.1, -6.04], ["Si", 12.29, -5.71, 3.54], ["Si", 16.11, -3.98, 2.84], ["Si", 20.95, -5.85, -6.72], ["Si", 12.52, -2.37, -2.78], ["Si", 16.16, -0.85, -3.61], ["Si", 15.31, -2.4, -0.29], ["Si", 13.26, -0.67, -6.04], ["Si", 12.57, -2.38, 3.73], ["Si", 4.81, -7.0, -3.47], ["Si", 15.25, -2.47, 6.09], ["Si", 13.31, -0.92, 0.46], ["Si", 12.48, 0.84, -2.97], ["Si", 16.12, 2.35, -3.54], ["Si", 15.09, 1.05, -0.24], ["Si", 12.51, 0.74, 3.61], ["Si", 4.74, -4.07, -3.5], ["Si", 3.98, -5.51, -0.29], ["Si", 12.44, 3.87, -2.84], ["Si", 16.05, 5.55, -3.42], ["Si", 12.41, 3.91, 3.69], ["Si", 4.64, -0.9, -3.67], ["Si", 3.87, -2.34, -0.28], ["Si", 13.26, 5.1, 0.36], ["Si", 18.11, -5.48, -2.79], ["Si", 10.4, -10.25, -9.97], ["Si", 9.55, -12.09, -6.82], ["Si", 18.98, -4.12, -6.05], ["Si", 6.75, -11.79, -2.91], ["Si", 10.36, -10.28, -3.67], ["Si", 3.86, 0.77, -0.38], ["Si", 7.54, -10.29, -6.01], ["Si", 18.2, -2.39, -2.82], ["Si", 10.39, -6.9, -10.09], ["Si", 9.58, -8.67, -6.81], ["Si", 18.93, -0.82, -6.0], ["Si", 6.75, -8.62, -2.81], ["Si", 10.41, -7.1, -3.54], ["Si", 9.65, -8.73, -0.34], ["Si", 7.5, -7.03, -6.06], ["Si", 6.72, -5.56, -9.28], ["Si", 9.64, -5.46, -6.83], ["Si", 7.53, -3.93, -12.41], ["Si", 6.73, -2.38, -9.14], ["Si", 10.42, -0.82, -10.03], ["Si", 9.7, -2.45, -6.85], ["Si", 1.8, -0.78, 0.39], ["Pd", 11.42, -11.9, -11.63], ["Pd", 11.22, 2.44, -7.81], ["Pd", 8.51, 0.79, -10.88], ["Pd", 14.17, -10.13, -8.44], ["Pd", 10.46, -7.3, 2.82], ["Pd", 11.34, -8.71, -11.58], ["Pd", 17.25, -7.31, -7.62], ["Pd", 8.39, -8.8, 1.86], ["Pd", 13.9, -7.17, -8.61], ["Pd", 6.56, -5.54, -2.9], ["Pd", 5.61, -5.54, -5.4], ["Pd", 11.37, -3.96, -1.37], ["Pd", 8.72, -5.55, -4.56], ["Pd", 8.58, -3.96, -2.09], ["Pd", 15.21, -5.75, -6.77], ["Pd", 5.91, -5.59, 1.08], ["Pd", 17.16, -3.99, -7.71], ["Pd", 8.58, -5.31, 1.86], ["Pd", 14.21, -3.91, -8.46], ["Pd", 9.58, -2.2, -0.29], ["Pd", 5.84, -2.47, -5.1], ["Pd", 11.61, -0.67, -1.33], ["Pd", 8.64, -2.5, -4.56], ["Pd", 8.52, -0.8, -2.34], ["Pd", 7.56, -0.41, 0.15], ["Pd", 5.79, -2.17, 1.2], ["Pd", 17.1, -0.78, -7.61], ["Pd", 8.55, -2.27, 2.2], ["Pd", 14.25, -0.67, -8.26], ["Pd", 5.69, 0.74, -5.21], ["Pd", 11.21, 2.27, -1.36], ["Pd", 8.54, 0.86, -4.58], ["Pd", 8.47, 2.21, -1.99], ["Pd", 5.55, 0.94, 1.37], ["Pd", 11.53, 2.22, 5.18], ["Pd", 8.75, 0.79, 2.15], ["Pd", 8.46, 2.48, 4.24], ["Pd", 11.42, -8.66, -5.18], ["Pd", 17.04, -7.17, -1.22], ["Pd", 14.19, -8.65, -4.45], ["Pd", 14.27, -7.1, -1.89], ["Pd", 15.37, 3.87, -6.73], ["Pd", 11.65, -8.86, 0.97], ["Pd", 11.47, 5.65, 5.16], ["Pd", 8.58, 3.9, 1.84], ["Pd", 14.25, -7.14, 4.28], ["Pd", 11.5, -5.59, -5.12], ["Pd", 17.13, -3.91, -1.2], ["Pd", 14.23, -5.65, -4.28], ["Pd", 14.37, -3.89, -2.14], ["Pd", 13.47, -3.7, 0.33], ["Pd", 11.44, -5.38, 1.16], ["Pd", 5.64, -10.31, -1.27], ["Pd", 14.34, -5.56, 2.07], ["Pd", 14.27, -4.11, 4.53], ["Pd", 11.51, -2.34, -5.16], ["Pd", 17.13, -0.86, -1.26], ["Pd", 14.31, -2.32, -4.51], ["Pd", 14.35, -0.77, -1.89], ["Pd", 11.53, -2.31, 1.55], ["Pd", 5.63, -7.33, -1.1], ["Pd", 14.52, -2.21, 2.27], ["Pd", 14.29, -0.73, 4.63], ["Pd", 13.25, 2.44, -6.04], ["Pd", 11.35, 0.7, -5.19], ["Pd", 5.66, -4.07, -7.74], ["Pd", 14.44, 0.64, -4.39], ["Pd", 14.22, 2.22, -2.12], ["Pd", 13.24, 2.4, 0.39], ["Pd", 11.5, 0.59, 1.32], ["Pd", 5.65, -3.75, -1.09], ["Pd", 14.4, 0.67, 2.15], ["Pd", 2.87, -3.99, -1.86], ["Pd", 15.26, 4.06, -0.32], ["Pd", 19.16, -7.12, -5.96], ["Pd", 16.96, -8.61, -5.07], ["Pd", 5.83, -0.68, -7.68], ["Pd", 14.46, 3.94, -4.15], ["Pd", 14.03, 5.67, -2.03], ["Pd", 11.31, 4.04, 1.32], ["Pd", 5.5, -0.84, -1.43], ["Pd", 14.35, 3.89, 2.3], ["Pd", 2.76, -0.78, -1.93], ["Pd", 17.22, -5.49, -5.03], ["Pd", 11.35, -10.29, -7.64], ["Pd", 20.13, -5.34, -4.27], ["Pd", 8.52, -10.27, -8.31], ["Pd", 17.19, -5.56, 1.21], ["Pd", 5.7, 2.19, -1.32], ["Pd", 8.58, -11.93, -4.5], ["Pd", 8.56, -10.24, -2.01], ["Pd", 17.18, -2.45, -5.22], ["Pd", 11.29, -7.06, -7.67], ["Pd", 20.01, -2.38, -4.43], ["Pd", 8.55, -7.08, -8.42], ["Pd", 17.21, -2.36, 1.29], ["Pd", 11.42, -7.05, -1.23], ["Pd", 8.57, -8.61, -4.46], ["Pd", 8.6, -7.19, -1.91], ["Pd", 10.55, -4.03, -9.93], ["Pd", 17.15, 0.84, -5.18], ["Pd", 11.56, -3.99, -7.43], ["Pd", 8.48, -5.61, -10.91], ["Pd", 8.44, -3.94, -8.33], ["Pd", 17.29, 3.98, -4.94], ["Pd", 11.42, -0.72, -7.67], ["Pd", 8.58, -2.27, -10.86], ["Pd", 8.61, -0.86, -8.37]]}, "notes_on_the_results": {"doubts": ["A cell changed its shape by 8%, which a film's surroundings might not allow. So it may no longer have the named structure."]}, "run_times": ["relaxations with the learned potential PET-MAD, and not DFT, 4 runs (192 atoms): 26 to 47 s each on 4 vCPUs (AMD EPYC, Intel Xeon).", "PBEsol test for moments, in VASP, 4 runs (192 atoms): 823 to 1,629 s each on 32 vCPUs (AMD EPYC, Intel Xeon).", "PBEsol relaxation, in VASP, 5 runs (192 atoms): 491 to 3,531 s each on 32 vCPUs (AMD EPYC, Intel Xeon).", "r²SCAN single point with optical matrix elements, in VASP, 6 runs (192 atoms): 1,732 to 2,694 s each on 32 vCPUs (AMD EPYC, Intel Xeon).", "PBEsol single point with optical matrix elements, in VASP, 6 runs (192 atoms): 890 to 2,125 s each on 32 vCPUs (AMD EPYC, Intel Xeon).", "LDA single point with optical matrix elements, in VASP, 6 runs (192 atoms): 1,053 to 1,563 s each on 32 vCPUs (AMD EPYC, Intel Xeon)."]}